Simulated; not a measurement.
{"material": "ScPd₂Ga on α-Ga₂O₃(0001)", "family": "contacts to zinc oxide and gallium oxide", "design": {"semiconductor": "alpha-Ga2O3", "face": "(0001)", "contact": "ScPd2Ga"}, "name": "ScPd₂Ga on α-Ga₂O₃(0001)", "semiconductor": "alpha-Ga2O3", "semiconductor_face": "(0001)", "contact": "ScPd2Ga", "contact_structure": "relaxed from COD 1523491", "contact_space_group": "Fm-3m", "spin": "none, so any magnetic order is left out", "terminating_element": null, "segregated_element": null, "method": "Periodic cells of alternating semiconductor and contact, each with two interfaces and its own orientation of the contact, which takes the strain. The learned potential PET-MAD chose each cell's endings and arrangement. Our DFT code then relaxed all but the semiconductor's middle in r²SCAN (PAW, 480 eV). A barrier joins r²SCAN's Fermi level to the bulk's HSE06 band edges through the electrostatic potential in that middle, with spin–orbit coupling in the valence edge. It and the interface energy are means of the cell's two interfaces. The interface energy is against the bulk semiconductor and the strained contact, whose strain energy is the learned potential's, at the chemical potentials given, which are in the middle of any range that is left free, and against the pure element for any added atoms. That with no reservoir has each cell at the potentials that favour it least, of those that the two crystals allow. A relaxation has settled once its forces are under 0.12 eV/Å and the next step promises under 0.03 eV, or once they are under 0.35 eV/Å and two steps have gained under 0.03 eV.", "check_against_measurements": {"summary": "This method failed its comparison with measurements on such contacts. Against published electron barriers of 28 contacts on ZnO and β-Ga₂O₃, it was 0.57 eV off (root mean square), and 0.28 eV too low on average. The difference between two contacts was 0.75 eV off, which is worse than the 0.25 eV of predicting none, as it makes barriers vary with the metal far more than measured ones do. Compounds and interface energies are unchecked. That comparison came before the search was made to favour stoichiometric faces, and a rerun of most of its cases was still worse than predicting none. The calculated gaps of ZnO and β-Ga₂O₃ are only 2.50 and 4.19 eV, against a measured 3.35 (as quoted in Allen's thesis, University of Canterbury, 2008) and 4.88 (as quoted by Mock et al., Physical Review B 96, 245205, 2017), so hole barriers are probably too low. So these values are this method's, and aren't known to be a real contact's.", "properties": {}}, "notes": ["every interface is clean and at 0 K; the search lets the outer 3 to 4 Å of each crystal mix, which for a reactive metal can take up most or all of the contact, as that may be only 11 Å thick", "the search is short and can miss the lowest arrangement, and the barriers have no image lowering or band bending", "the k-mesh is shifted to leave out the zone's centre, so states at a band's very edge aren't sampled; a negative barrier means that the Fermi level lies in the band, and its size is rough", "VASP supplied the band edges' small steps from the k-mesh to the true extrema, and the spin–orbit shift", "in choosing the cells, any more or less O than a stoichiometric face has was priced at whichever end of the semiconductor's range of chemical potentials favours it least"], "caution": "Some of these results are doubtful; see the notes after them.", "electron_barrier_eV": 0.3, "hole_barrier_eV": 4.32, "hse06_band_gap_eV": 4.62, "interface_energy_J_per_m2": -2.32, "interface_energy_with_no_reservoir_J_per_m2": 0.4, "values_are": "means over the cells", "cells_without_a_result": 0, "barrier_standard_error_eV": 0.27, "barrier_standard_error_is": "from the 0.27 eV by which such a contact's cells usually scatter", "chemical_potentials_against_the_elements_eV": {"Ga": -1.2, "O": -2.65, "Sc": -1.2, "Pd": -0.6}, "cells": [{"contact_face": "(111)", "contact_strains_percent": [-3.6, -3.6], "area_angstrom2": 64.5, "formula": "Ga71O98Pd24Sc18", "electron_barrier_eV": 0.3, "hole_barrier_eV": 4.32, "interface_energy_J_per_m2": -2.32, "rough_electron_barriers_at_the_semiconductors_upper_and_lower_faces_from_the_field_in_its_middle_eV": [0.45, 0.16], "k_mesh": [4, 4, 1], "largest_force_eV_per_angstrom": 0.058, "relaxation_settled": true, "thickest_mixed_layer_angstrom": 2.7, "contact_atoms": 54, "contact_atoms_over_3.6_angstrom_from_the_semiconductors": 28, "structure_from_the_learned_potential": {"lattice_angstrom": [[0.0, 8.633, 0.0], [-7.476, -4.317, 0.0], [3.542, 3.001, 38.263]], "species": ["Pd", "Pd", "Ga", "Pd", "Ga", "Ga", "Ga", "Pd", "Pd", "Pd", "Pd", "Pd", "O", "Sc", "Sc", "Sc", "Sc", "Sc", "O", "O", "O", "O", "O", "O", "O", "O", "O", "Ga", "Ga", "Ga", "Ga", "Ga", "Ga", "O", "O", "O", "O", "O", "O", "O", "O", "O", "Ga", "Ga", "Ga", "Ga", "Ga", "Ga", "O", "O", "O", "O", "O", "O", "O", "O", "O", "Ga", "Ga", "Ga", "Ga", "Ga", "Ga", "O", "O", "O", "O", "O", "O", "O", "O", "O", "Ga", "Ga", "Ga", "Ga", "Ga", "Ga", "O", "O", "O", "O", "O", "O", "O", "O", "O", "Ga", "Ga", "Ga", "Ga", "Ga", "Ga", "O", "O", "O", "O", "O", "O", "O", "O", "O", "Ga", "Ga", "Ga", "Ga", "Ga", "Ga", "O", "O", "O", "O", "O", "O", "O", "O", "O", "Ga", "Ga", "Ga", "Ga", "Ga", "Ga", "O", "O", "O", "O", "O", "O", "O", "O", "O", "Ga", "Ga", "Ga", "Ga", "Ga", "Ga", "O", "O", "O", "O", "O", "O", "O", "O", "O", "Ga", "Ga", "Ga", "Ga", "Ga", "Ga", "O", "O", "O", "O", "O", "O", "O", "O", "O", "Ga", "Ga", "Ga", "Sc", "Sc", "O", "O", "O", "Sc", "O", "O", "O", "O", "Ga", "Sc", "Sc", "Ga", "Pd", "Pd", "Pd", "Pd", "Ga", "Ga", "Ga", "Ga", "Pd", "Pd", "Pd", "Pd", "Sc", "Sc", "Sc", "Sc", "Pd", "Pd", "Pd", "Pd", "Ga", "Ga", "Ga", "Ga", "Pd", "Pd", "Pd", "Pd", "Sc", "Sc", "Sc", "Sc"], "cartesian_positions_angstrom": [[-4.881, -1.608, -16.421], [-4.894, 2.672, -16.191], [-2.323, 7.068, -15.512], [-1.171, 4.775, -15.256], [-6.143, 4.767, -15.366], [-6.121, 0.581, -15.323], [-2.579, 2.66, -14.982], [-1.154, 0.621, -14.924], [-3.833, 0.301, -14.41], [-3.902, 5.429, -14.4], [-6.878, -1.627, -14.379], [-7.268, 2.648, -14.334], [-3.131, 3.585, -13.338], [-2.328, 7.077, -12.661], [-4.858, 2.815, -12.613], [-1.348, 3.995, -12.478], [-0.133, 0.607, -12.196], [-5.331, -0.567, -12.132], [-6.802, 3.003, -11.817], [-4.255, 1.184, -11.618], [-1.632, 5.707, -11.432], [-6.31, -2.486, -11.402], [-1.366, 2.384, -11.327], [-3.866, -1.662, -11.308], [-6.991, 0.002, -11.314], [-1.769, -0.187, -11.296], [-4.398, 3.929, -11.019], [-7.411, 1.663, -10.538], [-2.667, 1.332, -10.482], [-4.86, 5.625, -10.347], [-0.009, 2.869, -9.84], [-2.502, 7.168, -9.796], [-4.908, 2.978, -9.479], [-5.928, 1.485, -9.156], [-0.736, 7.073, -9.102], [-3.281, 0.102, -9.069], [-5.72, -1.534, -9.035], [-3.152, 2.687, -9.007], [-3.425, 5.714, -9.0], [-0.935, 1.4, -8.986], [-0.747, 4.428, -8.988], [-5.783, 4.505, -8.91], [-4.997, -0.005, -8.154], [-2.429, 4.305, -8.119], [-0.031, 0.007, -8.098], [-0.021, 5.726, -7.597], [-2.451, 1.438, -7.566], [-5.002, -2.862, -7.498], [-4.228, 1.321, -6.821], [-6.716, 2.976, -6.811], [-4.007, 4.291, -6.787], [-6.484, 0.008, -6.783], [-1.524, -0.025, -6.767], [-1.736, 5.64, -6.764], [-4.211, -1.306, -6.764], [-1.725, 3.004, -6.734], [-6.727, -2.999, -6.702], [0.006, 2.893, -5.888], [-2.489, -1.448, -5.885], [-4.993, 2.864, -5.9], [-4.978, 0.001, -5.306], [-7.476, -4.304, -5.275], [-2.496, 4.302, -5.293], [-3.244, -0.124, -4.518], [-0.765, 1.572, -4.497], [-3.478, 2.864, -4.516], [-5.734, 4.184, -4.516], [-3.255, 5.877, -4.518], [-5.955, -1.436, -4.511], [-0.75, 4.196, -4.514], [-5.746, 1.567, -4.525], [-0.972, 7.192, -4.513], [-2.492, 1.439, -3.657], [-4.984, -2.878, -3.657], [0.0, 5.755, -3.657], [0.0, 2.878, -3.064], [-2.492, -1.439, -3.064], [-4.984, 2.878, -3.064], [-6.72, 0.128, -2.24], [-1.736, 2.75, -2.24], [-6.498, -2.878, -2.24], [-1.736, 0.128, -2.24], [-4.228, -1.567, -2.24], [-1.513, 5.755, -2.24], [-4.228, 4.445, -2.24], [-6.72, 2.75, -2.24], [-4.005, 1.439, -2.24], [-4.984, 0.0, -1.417], [-7.476, -4.316, -1.417], [-2.492, 4.316, -1.417], [-2.492, 1.439, -0.823], [-4.984, 5.755, -0.823], [-7.476, 1.439, -0.823], [-0.757, 1.311, 0.0], [-5.741, -1.311, 0.0], [-0.979, 4.316, 0.0], [-3.249, 5.627, 0.0], [-0.757, 7.322, 0.0], [-3.471, 0.0, 0.0], [-5.741, 1.311, 0.0], [-3.249, 3.006, 0.0], [-5.963, 4.316, 0.0], [0.0, 2.878, 0.823], [-2.492, -1.439, 0.823], [-4.984, 2.878, 0.823], [-4.984, 0.0, 1.417], [-7.476, -4.316, 1.417], [-2.492, 4.316, 1.417], [-4.228, 1.567, 2.24], [-6.72, -0.128, 2.24], [-4.005, -1.439, 2.24], [-6.72, -2.75, 2.24], [-1.736, -0.128, 2.24], [-6.498, 2.878, 2.24], [-1.736, 5.884, 2.24], [-4.228, 4.188, 2.24], [-1.513, 2.878, 2.24], [-2.492, 1.439, 3.064], [-4.984, -2.878, 3.064], [0.0, 5.755, 3.064], [0.0, 2.878, 3.657], [-2.492, -1.439, 3.657], [-4.984, 2.878, 3.657], [-5.746, -1.574, 4.502], [-3.253, 0.137, 4.511], [-5.943, 1.439, 4.515], [-0.755, 7.074, 4.508], [-5.737, 4.439, 4.5], [-0.985, 1.443, 4.508], [-3.251, 2.751, 4.516], [-0.747, 4.451, 4.495], [-3.473, 5.758, 4.502], [-4.986, -0.015, 5.284], [-7.47, -4.31, 5.298], [-2.485, 4.322, 5.266], [-2.492, 1.459, 5.899], [-4.995, -2.884, 5.89], [0.01, 5.76, 5.887], [-6.73, -3.013, 6.731], [-4.208, -1.301, 6.733], [-1.739, 5.658, 6.735], [-4.036, 4.313, 6.769], [-6.523, 0.02, 6.765], [-1.7, 3.02, 6.773], [-1.577, 0.001, 6.789], [-6.719, 2.957, 6.784], [-4.16, 1.365, 6.886], [-2.502, 7.177, 7.655], [0.009, 2.857, 7.681], [-4.993, 2.902, 7.716], [-2.495, 4.392, 8.017], [-5.007, -0.034, 8.068], [-0.05, 8.615, 8.088], [-5.975, -1.402, 8.908], [-0.751, 1.525, 8.987], [-5.872, 4.091, 8.984], [-3.32, 5.882, 8.991], [-1.021, 7.253, 9.032], [-3.264, 3.07, 9.146], [-0.841, 4.338, 9.105], [-5.564, 1.475, 9.124], [-3.38, -0.179, 9.182], [-2.503, 1.396, 9.356], [-5.166, -2.953, 9.431], [-7.385, 1.585, 9.532], [-1.7, 3.63, 10.835], [-3.145, -1.588, 10.883], [-4.837, -2.767, 11.22], [-2.735, 1.819, 11.297], [-6.888, 1.672, 11.335], [-4.885, 1.483, 11.298], [-2.107, 5.362, 11.648], [-0.238, 2.693, 11.862], [-4.677, -0.325, 11.873], [-1.642, -0.667, 12.079], [-5.862, -1.74, 12.424], [-1.349, 1.2, 12.708], [-0.77, 6.309, 12.725], [-5.094, 3.485, 13.716], [-2.703, 3.45, 14.472], [-6.141, -3.037, 14.515], [-6.087, 1.259, 14.531], [-2.738, -0.795, 14.627], [-7.44, -0.861, 15.077], [-3.8, 5.643, 15.486], [-3.791, 1.382, 15.589], [-7.471, 3.499, 15.424], [-1.261, 5.617, 15.416], [-1.278, 1.362, 15.556], [-5.05, -0.825, 16.358], [-5.055, 3.557, 16.526], [-6.537, 1.293, 17.149], [-2.342, 3.557, 17.177], [-6.502, -2.902, 17.257], [-2.398, -0.855, 17.224], [-3.826, 5.674, 18.323], [-7.509, 3.527, 18.429], [-3.818, 1.392, 18.253], [-7.558, -0.803, 18.567], [-4.974, 3.54, 19.198], [-1.381, 5.687, 19.319], [-4.982, -0.797, 19.11], [-1.399, 1.341, 19.209], [-6.285, 1.377, 19.812], [-2.541, 3.49, 20.204], [-6.346, -2.948, 20.054], [-2.557, -0.789, 20.167], [-7.306, -0.69, 21.248], [-4.064, 1.362, 21.306], [-7.341, 3.464, 21.244], [-3.936, 5.674, 21.205]]}, "structure_relaxed_in_r2scan": {"lattice_angstrom": [[0.0, 8.633, 0.0], [-7.476, -4.317, 0.0], [3.573, 2.924, 38.184]], "species": ["Pd", "Pd", "Ga", "Pd", "Ga", "Ga", "Ga", "Pd", "Pd", "Pd", "Pd", "Pd", "O", "Sc", "Sc", "Sc", "Sc", "Sc", "O", "O", "O", "O", "O", "O", "O", "O", "O", "Ga", "Ga", "Ga", "Ga", "Ga", "Ga", "O", "O", "O", "O", "O", "O", "O", "O", "O", "Ga", "Ga", "Ga", "Ga", "Ga", "Ga", "O", "O", "O", "O", "O", "O", "O", "O", "O", "Ga", "Ga", "Ga", "Ga", "Ga", "Ga", "O", "O", "O", "O", "O", "O", "O", "O", "O", "Ga", "Ga", "Ga", "Ga", "Ga", "Ga", "O", "O", "O", "O", "O", "O", "O", "O", "O", "Ga", "Ga", "Ga", "Ga", "Ga", "Ga", "O", "O", "O", "O", "O", "O", "O", "O", "O", "Ga", "Ga", "Ga", "Ga", "Ga", "Ga", "O", "O", "O", "O", "O", "O", "O", "O", "O", "Ga", "Ga", "Ga", "Ga", "Ga", "Ga", "O", "O", "O", "O", "O", "O", "O", "O", "O", "Ga", "Ga", "Ga", "Ga", "Ga", "Ga", "O", "O", "O", "O", "O", "O", "O", "O", "O", "Ga", "Ga", "Ga", "Ga", "Ga", "Ga", "O", "O", "O", "O", "O", "O", "O", "O", "O", "Ga", "Ga", "Ga", "Sc", "Sc", "O", "O", "O", "Sc", "O", "O", "O", "O", "Ga", "Sc", "Sc", "Ga", "Pd", "Pd", "Pd", "Pd", "Ga", "Ga", "Ga", "Ga", "Pd", "Pd", "Pd", "Pd", "Sc", "Sc", "Sc", "Sc", "Pd", "Pd", "Pd", "Pd", "Ga", "Ga", "Ga", "Ga", "Pd", "Pd", "Pd", "Pd", "Sc", "Sc", "Sc", "Sc"], "cartesian_positions_angstrom": [[-4.979, -1.618, -16.347], [-4.921, 2.715, -15.945], [-2.474, 7.1, -15.512], [-1.214, 4.899, -15.186], [-6.205, 4.849, -15.234], [-6.184, 0.554, -15.302], [-2.513, 2.641, -14.973], [-1.213, 0.546, -14.828], [-3.914, 0.353, -14.356], [-3.878, 5.332, -14.359], [-7.05, -1.582, -14.312], [-7.211, 2.68, -14.204], [-3.068, 3.472, -13.284], [-2.364, 7.09, -12.725], [-4.843, 2.816, -12.651], [-1.358, 4.016, -12.435], [-0.119, 0.598, -12.178], [-5.365, -0.55, -12.168], [-6.73, 3.035, -11.66], [-4.326, 1.238, -11.482], [-1.643, 5.775, -11.38], [-6.352, -2.476, -11.283], [-1.376, 2.405, -11.253], [-3.894, -1.625, -11.301], [-6.996, 0.008, -11.25], [-1.777, -0.184, -11.281], [-4.331, 3.977, -11.04], [-7.407, 1.676, -10.524], [-2.692, 1.324, -10.506], [-4.838, 5.629, -10.355], [0.006, 2.852, -9.843], [-2.479, 7.161, -9.861], [-4.917, 2.954, -9.6], [-5.934, 1.49, -9.078], [-0.739, 7.059, -9.053], [-3.25, 0.094, -9.037], [-5.714, -1.538, -8.955], [-3.186, 2.685, -8.974], [-3.421, 5.737, -8.977], [-0.91, 1.401, -8.919], [-0.748, 4.399, -8.936], [-5.754, 4.471, -8.893], [-4.975, 0.007, -8.162], [-2.449, 4.295, -8.139], [-0.006, -0.015, -8.105], [-0.019, 5.714, -7.608], [-2.432, 1.427, -7.593], [-4.997, -2.851, -7.525], [-4.208, 1.307, -6.778], [-6.725, 2.971, -6.762], [-4.003, 4.306, -6.748], [-6.477, 0.013, -6.741], [-1.511, -0.025, -6.727], [-1.73, 5.626, -6.731], [-4.207, -1.307, -6.724], [-1.734, 2.994, -6.701], [-6.705, -3.009, -6.667], [0.009, 2.889, -5.9], [-2.482, -1.453, -5.893], [-4.985, 2.863, -5.913], [-4.974, -0.0, -5.319], [-7.473, -4.31, -5.29], [-2.493, 4.304, -5.311], [-3.245, -0.128, -4.486], [-0.758, 1.567, -4.47], [-3.476, 2.871, -4.489], [-5.736, 4.179, -4.486], [-3.246, 5.875, -4.486], [-5.956, -1.431, -4.481], [-0.752, 4.19, -4.487], [-5.737, 1.565, -4.496], [-0.974, 7.195, -4.482], [-2.492, 1.439, -3.657], [-4.984, -2.878, -3.657], [0.0, 5.755, -3.657], [0.0, 2.878, -3.064], [-2.492, -1.439, -3.064], [-4.984, 2.878, -3.064], [-6.72, 0.128, -2.24], [-1.736, 2.75, -2.24], [-6.498, -2.878, -2.24], [-1.736, 0.128, -2.24], [-4.228, -1.567, -2.24], [-1.513, 5.755, -2.24], [-4.228, 4.445, -2.24], [-6.72, 2.75, -2.24], [-4.005, 1.439, -2.24], [-4.984, 0.0, -1.417], [-7.476, -4.316, -1.417], [-2.492, 4.316, -1.417], [-2.492, 1.439, -0.823], [-4.984, 5.755, -0.823], [-7.476, 1.439, -0.823], [-0.757, 1.311, 0.0], [-5.741, -1.311, 0.0], [-0.979, 4.316, 0.0], [-3.249, 5.627, 0.0], [-0.757, 7.322, 0.0], [-3.471, 0.0, 0.0], [-5.741, 1.311, 0.0], [-3.249, 3.006, 0.0], [-5.963, 4.316, 0.0], [0.0, 2.878, 0.823], [-2.492, -1.439, 0.823], [-4.984, 2.878, 0.823], [-4.984, 0.0, 1.417], [-7.476, -4.316, 1.417], [-2.492, 4.316, 1.417], [-4.228, 1.567, 2.24], [-6.72, -0.128, 2.24], [-4.005, -1.439, 2.24], [-6.72, -2.75, 2.24], [-1.736, -0.128, 2.24], [-6.498, 2.878, 2.24], [-1.736, 5.884, 2.24], [-4.228, 4.188, 2.24], [-1.513, 2.878, 2.24], [-2.492, 1.439, 3.064], [-4.984, -2.878, 3.064], [0.0, 5.755, 3.064], [0.0, 2.878, 3.657], [-2.492, -1.439, 3.657], [-4.984, 2.878, 3.657], [-5.74, -1.563, 4.479], [-3.252, 0.136, 4.476], [-5.951, 1.434, 4.48], [-0.753, 7.071, 4.476], [-5.742, 4.444, 4.468], [-0.983, 1.434, 4.48], [-3.246, 2.751, 4.482], [-0.757, 4.452, 4.467], [-3.474, 5.756, 4.472], [-4.979, -0.0, 5.302], [-7.468, -4.319, 5.306], [-2.493, 4.321, 5.274], [-2.485, 1.452, 5.9], [-4.999, -2.879, 5.897], [0.008, 5.758, 5.892], [-6.744, -3.007, 6.694], [-4.204, -1.304, 6.709], [-1.744, 5.655, 6.708], [-4.03, 4.309, 6.72], [-6.532, 0.007, 6.739], [-1.698, 3.025, 6.726], [-1.568, -0.021, 6.74], [-6.706, 2.969, 6.734], [-4.191, 1.336, 6.789], [-2.502, 7.177, 7.67], [-0.007, 2.852, 7.692], [-4.971, 2.885, 7.732], [-2.497, 4.386, 8.014], [-5.004, -0.038, 8.071], [-0.053, 8.61, 8.077], [-5.973, -1.417, 8.87], [-0.784, 1.51, 8.938], [-5.873, 4.117, 8.935], [-3.312, 5.867, 8.956], [-0.993, 7.222, 8.981], [-3.327, 3.02, 9.014], [-0.859, 4.31, 9.095], [-5.575, 1.478, 9.058], [-3.352, -0.19, 9.128], [-2.524, 1.405, 9.422], [-5.152, -2.952, 9.433], [-7.372, 1.553, 9.53], [-1.679, 3.67, 10.91], [-3.129, -1.575, 10.916], [-4.81, -2.769, 11.196], [-2.755, 1.874, 11.282], [-6.898, 1.62, 11.309], [-4.899, 1.5, 11.502], [-2.072, 5.433, 11.646], [-0.226, 2.711, 11.835], [-4.648, -0.346, 11.906], [-1.636, -0.59, 12.045], [-5.837, -1.79, 12.454], [-1.311, 1.234, 12.768], [-0.726, 6.412, 12.742], [-5.202, 3.523, 13.658], [-2.789, 3.435, 14.452], [-6.128, -3.005, 14.54], [-6.078, 1.311, 14.544], [-2.659, -0.76, 14.676], [-7.402, -0.822, 15.106], [-3.776, 5.679, 15.466], [-3.79, 1.372, 15.578], [-7.488, 3.526, 15.454], [-1.263, 5.594, 15.371], [-1.269, 1.427, 15.605], [-5.036, -0.816, 16.339], [-5.034, 3.573, 16.452], [-6.531, 1.297, 17.169], [-2.345, 3.578, 17.159], [-6.459, -2.913, 17.287], [-2.407, -0.864, 17.259], [-3.814, 5.67, 18.354], [-7.514, 3.51, 18.39], [-3.82, 1.395, 18.237], [-7.559, -0.817, 18.505], [-5.002, 3.53, 19.155], [-1.387, 5.666, 19.345], [-4.998, -0.803, 19.105], [-1.402, 1.321, 19.181], [-6.311, 1.357, 19.809], [-2.568, 3.462, 20.166], [-6.377, -2.975, 20.046], [-2.587, -0.831, 20.196], [-7.37, -0.714, 21.184], [-4.108, 1.353, 21.249], [-7.354, 3.407, 21.176], [-3.946, 5.637, 21.237]]}}], "notes_on_the_results": {"notes": ["in cell 1 one or more of the contact's atoms have at least four O neighbours, as in their oxide, which the mixed layer's thickness can miss; the barrier is that of this reacted interface", "at electron barriers under 0.27 eV the Fermi level is inside r²SCAN's own conduction band, whose electrons may hold the barrier up", "in its cell the two crystals have mixed, so the interface isn't abrupt: the barrier there is that of the mixed layer found, and not of the contact's own crystal and face, and the interface energy includes the heat of that reaction, as far as this thin cell and short search let it go", "the search could add or remove atoms at the chemical potentials given, as if from a reservoir, and the interface energy includes what that gained; had the two crystals been their only source, with pure elements left over, the same cells would give 0.40 J/m², or less if those elements reacted in turn"]}, "run_times": ["structure search with the learned potential PET-MAD (211 atoms): 726 s on 16 vCPUs (Intel Xeon).", "r²SCAN relaxation in our DFT code (211 atoms): 311 s on 16 vCPUs (AMD EPYC).", "r²SCAN single point in our DFT code (211 atoms): 2,025 s on 16 vCPUs (AMD EPYC)."]}